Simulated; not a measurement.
{"formula": "K3Be2F8", "space_group": "R-3m", "property": "relaxed structure and formation energy", "method": {"name": "r²SCAN", "program": "dft", "known_error": "On oxides and halides in our tests, it missed measured formation enthalpies by 0.07 eV per atom and volumes by 1% on average. Its competing phases and elements may have used any of our builds. Put on one zero, their energies agreed within 0.13 meV per atom in nine of ten, but about one magnetic run in fifty ended in another state."}, "notes": ["A learned potential took the relaxation's first steps, and DFT finished it. No distortion of lower symmetry was looked for, except any that an order of spins or orbitals brings, so the crystal may be unstable against one.", "The hull is built from a list of measured and predicted phases of these elements, in the same method. Most of those were relaxed by a learned potential and then loosely by DFT, which in a few left the potential's cell as it was.", "The states at the Fermi level are averaged over about 0.1 eV.", "A label such as K1 counts that element's sites, in the structure's order.", "The formation energy is relative to bcc K, hcp Be and F₂ molecules.", "Our list of phases has no other structure of this formula, so none was compared.", "r²SCAN can give a metal moments that are too large, or that the real one lacks, and can choose the wrong order."], "caution": "Some of these results are doubtful; see the notes after them.", "values": {"formation_energy_eV_per_atom": -3.046, "energy_above_hull_meV_per_atom": 48, "cohesive_energy_eV_per_atom": 4.37, "band_gap_eV": 0.0, "states_at_fermi_level_per_eV_per_atom": 0.97, "unenhanced_sommerfeld_coefficient_mJ_per_K2_per_mol_of_atoms": 2.29, "density_g_per_cm3": 2.64, "volume_Å3_per_atom": 13.9, "magnetic_order": "ferromagnetic", "kind_of_order_is_decided_in_this_method": false, "net_moment_μB_per_formula_unit": 1.0, "dimensions_of_bonding": 3, "is_polar": false, "nearest_neighbours_Å": {"Be–F": 1.54, "K–F": 2.65}, "neighbours": {"K1": "12 F (6 at 2.70 and 6 at 3.20 Å)", "K2": "10 F (1 at 2.65, 3 at 2.74 and 6 at 2.82 Å)", "Be": "4 F (3 at 1.54 and 1 at 1.55 Å) [BeF₄ tetrahedron]", "F1": "1 Be at 1.55 Å and 4 K (1 at 2.65 and 3 at 3.20 Å)", "F2": "1 Be at 1.54 Å and 4 K (1 at 2.70, 1 at 2.74 and 2 at 2.82 Å)"}, "shortest_distances_of_other_pairs_Å": {"K–Be": 3.36, "K–K": 3.57, "Be–Be": 3.63}, "lowest_mixture_of_other_formulas": [{"formula": "K2BeF4", "space_group": "Pnma", "share_of_atoms": 0.538, "formation_energy_eV_per_atom": -3.322, "structure_is_from": "the Materials Project"}, {"formula": "KBeF3", "space_group": "P2_12_12_1", "share_of_atoms": 0.385, "formation_energy_eV_per_atom": -3.383, "structure_is_from": "the Materials Project"}, {"formula": "F2", "space_group": "C2/c", "share_of_atoms": 0.077, "formation_energy_eV_per_atom": -0.048, "structure_is_from": "the Materials Project"}], "energy_above_that_mixture_meV_per_atom": 48}, "structure": {"cell": {"a": 5.538, "c": 20.414}, "sites": [["K", "3a", 0, 0, 0], ["K", "6c", 0, 0, 0.2055], ["Be", "6c", 0, 0, 0.4111], ["F", "6c", 0, 0, 0.3351], ["F", "18h", 0.1525, 0.8475, 0.5652]], "relaxed_in": "r²SCAN", "before_relaxation": {"source": "a calculated one from the Alexandria database", "space_group": "R-3m", "cell": {"a": 5.666, "c": 20.844}, "sites": [["K", "3a", 0, 0, 0], ["K", "6c", 0, 0, 0.2059], ["Be", "6c", 0, 0, 0.4103], ["F", "6c", 0, 0, 0.3351], ["F", "18h", 0.1508, 0.8492, 0.5663]]}}, "notes_on_the_results": {"notes": ["The relaxed crystal is itself among the listed phases, one from Alexandria.", "The magnetic order is undecided, since the lowest states are too close to rank with confidence.", "The crystal's carriers and moments are those of holes in its anions' p bands. A functional without exact exchange spreads such holes too far, and so can a hybrid on the same symmetric structure. A real crystal would probably trap them, on single anions or in bonds between two, and not be a magnetic metal."]}, "run_times": {"relaxation_and_ground_state": ["The learned potential PET-MAD, first guess at the structure, which DFT may not use (13 atoms): 20 s on 4 vCPUs (Intel Xeon).", "r²SCAN single point, 5 runs (13 atoms): from 9 s (196 k-points, light settings) to 21 s (196 k-points, spin-polarised, light settings) on 4 vCPUs (Intel Xeon), summing to 76 s.", "r²SCAN single point, 11 runs (spin-polarised): from 5 s (26 atoms, 98 k-points, light settings) to 1.9 min (52 atoms, 196 k-points) on 16 vCPUs, summing to 4.4 min.", "r²SCAN relaxation (13 atoms, 245 k-points, spin-polarised, 6 steps): 7 s on 16 vCPUs (AMD EPYC).", "r²SCAN single point with band energies, 2 runs (13 atoms, 784 k-points, spin-polarised): 7 s (bands at 3 k-points) and 15 s (bands at 154 k-points) on 16 vCPUs (AMD EPYC).", "Together these used 85 vCPU-minutes."]}}